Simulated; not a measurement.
{"film": "amorphous InGaZnO₄", "defect": "one added H", "method": "Plane-wave PAW DFT in VASP 6.6.1, with the potentials In_d, Ga_d_GW, Zn, O and H, at 450 eV, in a periodic amorphous cell of about 72 metal atoms, made self-consistent at the one k-point (¼, ¼, ¼). Each run begins with a rough one in PBEsol, which in a charged cell gives a BRMIX warning, as it starts from neutral atoms. Every run is a single point at a structure that r²SCAN relaxed in our DFT code, in a cell that a learned potential had quenched. A defect's structure is a minimum from a search about one site. It needn't be the lowest there, nor its charge the stable one. The cell has one defect for about 100 O, and a uniform background cancels any charge. Its O are matched to the perfect film's by the least movement, which also names any vacant site, and a distance from the defect is from the nearest of that site and its H. r²SCAN and LAK are meta-GGAs, and HSE06 is a screened hybrid. A quadrupole coupling, as NMR sees it, is C_Q = eQV_zz/h, where V_zz is the largest principal value in size of the electric field gradient at the nucleus, with the atoms at rest and no spin. η is that tensor's asymmetry, from 0 to 1, and near 1 the sign of C_Q means little. Q is 2.85783 for ²H, −25.58 for ¹⁷O, 772 for ¹¹⁵In, 107 for ⁷¹Ga and 122 for ⁶⁷Zn, in mb (Pyykkö, Mol. Phys. 116, 1328, 2018), the last good to 8%. The cores are frozen, so their polarisation is left out. The atoms described are any H, any hydroxyl's O, the nearest metal to any H on metal and, where electrons are trapped, the nearby metal or pair of metals whose spheres gain most s electrons in r²SCAN. Beside an H, those must also match the metals that hold the electrons in our DFT code. If that leaves no O or no metal, the most changed one is added, which is that within 4 Å whose 1s level the defect moves most, up or down. In, Ga and Zn count as bonded to O within 2.65, 2.35 and 2.5 Å, and to H within 2.45, 2.2 and 2.25, and H to O within 1.3.", "film's_making": "The film is modelled by 8 cubic, periodic and stoichiometric cells of 168 atoms, with no surface and no hydrogen of their own. A learned potential cooled each from a melt, at 10 K/ps from 1,900 to 700 K, at no pressure. r²SCAN relaxed the cells to zero pressure, though a cube keeps a shear stress of about 1 GPa, and aged them: it put a vacancy (neutral, and +2) or a proton at each O, or a hydride beside each metal atom, relaxed, undid that and relaxed again, and kept any form that was over 0.04 eV lower with no O–O or metal–metal bond. A wider search can still find lower ones. A sputtered or ALD film isn't made so, and its structure may differ.", "known_errors": "Against PySCF's r²SCAN with all electrons in 11 small molecules, the gradients at In, Ga and Zn were on average 10 to 12% too small with the usual potentials, and 2 to 4% with semicore ones, which free the next s and p shells. With either they were about 4% too small at O, and 3% too large at H. In four cells of amorphous InGaZnO₄, semicore potentials raised In's by 10%, Ga's by 9% and Zn's by 4%. No value here is corrected for that. In five defects' cells with the usual potentials, a cutoff of 600 eV or four k-points moved an element's in r²SCAN by under 1% on average. No larger cell was tried, and no second code has repeated a film.", "lab_check": "Against seven measured couplings of Zn, Ga and O in crystalline oxides and hydroxides, r²SCAN's median miss was 20%, which misses our bar of 15%, LAK's 20% and HSE06's 18%. r²SCAN's were 20 to 26% too small at three Ga, 43% at the one Zn, and up to 17% too large at three O. With semicore potentials, which we tried afterwards, its median miss was 18%. We found none at In or H, or in a film.", "series": "Quadrupole couplings: added H atoms in amorphous InGaZnO₄", "cell": {"name": "cell 1, site 94", "atoms_with_no_defect": "In24 Ga24 Zn24 O96", "side_Å": 12.93, "film's_density_g/cm³": 5.84}, "charge": "−1", "hydrogen_is": "H on metal", "atoms_within_4_Å_of_the_defect_or_described_below,_by_their_numbers_in_this_cell,_xyz_in_Å": "H 168: 0.00 0.00 0.00; In 17: 1.50 0.60 -0.97; In 12: -1.52 0.52 1.16; O 167: 0.46 1.01 2.32; O 135: -2.00 1.25 -1.14; O 137: 1.21 -1.11 -2.18; O 127: 0.61 2.56 -1.00; O 115: -1.39 -1.50 2.04; O 76: 1.94 -1.45 2.12; Ga 45: -0.88 2.37 -2.01; O 94: 3.09 1.08 0.27; Ga 29: 0.31 -1.93 2.71; Ga 38: 0.21 2.81 1.92; O 132: -1.57 2.58 1.61; O 78: -3.63 0.42 1.15", "about_this_form": ["This form came from a search for H on metal, which usually isn't the lowest at this charge: in r²SCAN a hydroxyl beside a metal–metal bond is often lower.", "The film doesn't go back once this defect is undone, so its changes include a lasting rearrangement."], "nuclei": [{"nucleus": "²H of atom 168", "is": "an H on metal", "neighbours_(and_how_many_O_each_metal_has)": "In at 1.89 Å (4 O), In at 1.98 Å (5 O); nearest O at 2.57 and 2.62 Å", "C_Q_MHz": {"r²SCAN": 0.06, "LAK": 0.063, "HSE06": 0.062}, "η": {"r²SCAN": 0.17, "LAK": 0.16, "HSE06": 0.16}}, {"nucleus": "¹⁷O of atom 135", "is": "the most changed O within 4 Å", "neighbours_(and_how_many_O_each_metal_has)": "Ga at 1.81 Å (4 O), Ga at 1.81 Å (4 O), In at 2.46 Å (5 O)", "from_the_defect_Å": 2.62, "in_the_perfect_film": "Ga at 1.83 Å (4 O), Ga at 1.83 Å (4 O), In at 2.26 Å (5 O)", "moved_from_there_Å": 0.14, "in_the_perfect_film_in_r²SCAN": {"C_Q_MHz": 5.31, "η": 0.13}, "C_Q_MHz": {"r²SCAN": 5.14, "LAK": 4.7, "HSE06": 5.4}, "η": {"r²SCAN": 0.09, "LAK": 0.1, "HSE06": 0.09}}, {"nucleus": "¹¹⁵In of atom 17", "is": "the nearest metal to an H on metal", "neighbours": "O at 2.07, 2.12, 2.15 and 2.28 Å; H at 1.89 Å; nearest metal Ga at 3.14 Å", "from_the_defect_Å": 1.89, "in_the_perfect_film": "O at 2.06, 2.11, 2.17, 2.18 and 2.28 Å; nearest metal Ga at 3.16 Å", "moved_from_there_Å": 0.14, "in_the_perfect_film_in_r²SCAN": {"C_Q_MHz": -173, "η": 0.79}, "C_Q_MHz": {"r²SCAN": -171, "LAK": -169, "HSE06": -179}, "η": {"r²SCAN": 0.95, "LAK": 0.95, "HSE06": 0.94}}], "other_atoms_within_4_Å": {"columns": "the atom (and its neighbours), its distance from the defect in Å, C_Q in MHz in the perfect film in r²SCAN, the same here in r²SCAN, LAK and HSE06, and η here in r²SCAN", "rows": ["In 12 (5 O and 1 H, was 5 O) 1.98 308 244 241 256 0.29", "O 167 (In2Ga) 2.57 5.19 -2.40 -2.36 -2.42 0.95", "O 137 (In2Ga) 2.73 5.92 5.88 5.51 6.04 0.48", "O 127 (InGaZn) 2.81 4.64 4.84 4.54 5.02 0.19", "O 115 (InGa2) 2.89 5.72 5.49 5.06 5.69 0.28", "O 76 (InGaZn) 3.21 4.95 5.21 4.81 5.43 0.46", "Ga 45 (4 O) 3.23 12.3 16.8 16.8 17.5 0.26", "O 94 (In3) 3.29 4.90 4.79 4.48 5.00 0.50", "Ga 29 (4 O) 3.34 22.1 20.2 20.3 21.2 0.86", "Ga 38 (4 O) 3.41 -15.9 22.8 22.9 23.7 0.79", "O 132 (In2Ga) 3.43 5.63 6.28 5.89 6.48 0.26", "O 78 (InGaZn) 3.83 -4.50 -4.86 -4.60 -5.10 0.94"]}, "run_times": ["r²SCAN ground state, with core levels and field gradients, in VASP, 2 runs (168 to 169 atoms): 577 to 694 s each on 16 vCPUs (AMD EPYC, Intel Xeon).", "LAK ground state, with core levels and field gradients, in VASP (169 atoms): 797 s on 16 vCPUs (Intel Xeon).", "HSE06 ground state, with core levels and field gradients, in VASP (169 atoms): 3,065 s on 16 vCPUs (Intel Xeon)."]}